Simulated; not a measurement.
{"formula": "LaIr12B6", "space_group": "R-3m", "property": "Bader charges", "method": {"name": "r²SCAN, with Bader's analysis of the density", "program": "our DFT code", "known_error": "In our tests on over 100 crystals, our DFT code's and VASP's mean charges of an element differed by 0.01 e in the median, and by about 0.3 e at most, in perchlorates, where our DFT code's match a calculation with all the electrons."}, "notes": ["Sites are numbered by element in the order of the structure's list, and are given only where an element's atoms differ by 0.05 e or more.", "A Bader charge is not an oxidation state: in a salt it's usually smaller, and in an alloy it also counts how the atoms share the space.", "Our own script averages the atoms' charges, and gives any maximum of the density on a bond between two like atoms of a non-metal or metalloid to those atoms.", "Electrons between the atoms, as in an electride, count as an atom's unless the density has a maximum there.", "The values leave out spin–orbit coupling."], "structure": {"cell": {"a": 10.263, "c": 8.133}, "sites": [["La", "3a", 0, 0, 0], ["Ir", "18g", 0.3643, 0, 0.5], ["Ir", "18h", 0.0873, 0.9127, 0.3599], ["B", "18h", 0.1445, 0.8555, 0.6279]], "relaxed_in": "r²SCAN", "starting_structure": "a calculated one from the Alexandria database"}, "values": {"mean_charges_e": {"La": 1.8, "Ir": -0.24, "B": 0.18}, "charges_of_unlike_sites_e": {"Ir1": -0.31, "Ir2": -0.17}, "mean_basin_volumes_Å3": {"La": 20.3, "Ir": 15.6, "B": 6.5}}, "ground_state": {"method": "r²SCAN", "program": "our DFT code", "energy_above_hull_meV_per_atom": 55, "magnetic_order": "none"}, "run_times": {"this_property": ["Our DFT code, r²SCAN single point with Bader charges (19 atoms, 350 k-points): 22 s on 16 vCPUs (AMD EPYC)."]}}